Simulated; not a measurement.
{"formula": "Ba2HfTiO6", "space_group": "P4mm", "property": "elastic stiffness", "method": {"name": "r²SCAN, from the stresses under strains of about 1% with the atoms relaxed, at 0 K", "program": "dft", "known_error": "In our tests of r²SCAN on semiconductors and insulators without moments, the bulk modulus was typically 6% from the measured one (167 crystals), and the shear modulus 4%, mostly too high (57)."}, "notes": ["The constants are the independent ones, in Voigt's notation, with x along a and y in the plane of a and b.", "The first three moduli are a polycrystal's, as Hill's means of Reuss's and Voigt's bounds, and they give the sound speeds and the Debye temperature. The hydrostatic bulk modulus is a single crystal's, in the limit of zero pressure. The minimum conductivity is Cahill's estimate of what vibrations alone would carry in the same solid fully disordered, at high temperature, and isn't the crystal's.", "An elastically stable crystal can still have unstable vibrations.", "The values leave out spin–orbit coupling.", "The remaining notes are on the crystal's structure and ground state.", "The gap in r²SCAN is typically 20 to 30% too narrow, by our tests."], "values": {"bulk_modulus_GPa": 154, "shear_modulus_GPa": 101, "young_modulus_GPa": 249, "poisson_ratio": 0.23, "elastically_stable": true, "elastic_constants_GPa": {"C11": 320, "C12": 94.1, "C13": 87.0, "C33": 230, "C44": 103, "C66": 102}, "density_g_per_cm3": 7.19, "hydrostatic_bulk_modulus_GPa": 152, "bulk_modulus_bounds_GPa": [152, 156], "shear_modulus_bounds_GPa": [100, 102], "universal_anisotropy_index": 0.09, "bulk_over_shear_modulus": 1.53, "young_moduli_along_x_y_z_GPa": [274, 274, 193], "linear_compressibilities_along_x_y_z_per_TPa": [1.78, 1.78, 3.0], "longitudinal_sound_speed_km_per_s": 6.34, "transverse_sound_speed_km_per_s": 3.75, "mean_sound_speed_km_per_s": 4.16, "debye_temperature_K": 516, "minimum_lattice_thermal_conductivity_W_per_m_K": 1.3}, "structure": {"cell": {"a": 5.75, "c": 4.173}, "sites": [["Ba", "2c", 0.5, 0, 0], ["Hf", "1a", 0, 0, 0.4912], ["Ti", "1b", 0.5, 0.5, 0.529], ["O", "1a", 0, 0, 0.9874], ["O", "1b", 0.5, 0.5, 0.9613], ["O", "4d", 0.257, 0.257, 0.4826]], "relaxed_in": "r²SCAN", "starting_structure": "a calculated one, made by putting other elements into a structure from the Materials Project or the Crystallography Open Database and relaxing it with the learned potential PET-OMat"}, "ground_state": {"method": "r²SCAN", "program": "dft", "energy_above_hull_meV_per_atom": 2, "magnetic_order": "none"}, "run_times": {"this_property": ["r²SCAN relaxation in a fixed cell for the elastic constants, 2 runs (10 atoms, 175 k-points): 22 s (6 steps) and 29 s (7 steps) on 16 vCPUs (AMD EPYC).", "r²SCAN relaxation in a fixed cell for the elastic constants, 2 runs (10 atoms, 175 k-points, 5 steps): 45 to 52 s each on 4 vCPUs (AMD EPYC).", "Together these used 20 vCPU-minutes."]}}